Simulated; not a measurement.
{"film": "amorphous MgSiO₃", "guest": "Pd", "charge": "0", "method": "Plane-wave PAW DFT in our DFT code, at Γ, in fixed periodic cells with one added atom of the guest. Many starts were proposed by a learned potential, and r²SCAN found every structure here, with a cutoff of 330 eV, coarse grids and a held total spin. Energies are single points at those structures, with a free spin and the program's search for lower electronic states, in r²SCAN, r²SCAN+rVV10 and PBEsol at 570 eV, and in HSE06 and DD-PBE0 at 510 eV. (The cutoffs are smooth, and the program's warnings quote their upper ends, 10% higher.) Another method may prefer another site, spin or path than r²SCAN's. DD-PBE0 is PBE0 with 1/ε∞ of exact exchange, here 0.4. A full shell with a wide gap was tested for a magnetic state only in r²SCAN. There is no spin–orbit coupling, and no thermal or zero-point term. A cell's highest filled and lowest empty Kohn–Sham levels are given where they lie at the guest, shifted for its images, which can put them outside the gap.", "cells": "The film is modelled by 5 periodic cells, with no surface, which were chosen from 8 for a low energy and a wide gap. They were quenched from the melt, with springs to keep hot anions from pairing: 5 by the learned potential NEP89, under 1 GPa, at a median of about 9 K/ps. The learned potential PET-MAD-S 1.6 then annealed each briefly and kept whichever of 210 or more local disturbances lowered it, and r²SCAN+rVV10 relaxed it to zero stress. This record uses 2 of them.", "check_against_measurements": "This film and charge haven't been checked. In the method's main check, which it missed, singly charged ions' barriers in SiO₂ and As₂Se₃ were about a quarter too low. Six looser comparisons were from 56% too low to 31% too high, and four disputed or doubtful measurements were missed by factors of 2 to 9.", "known_errors": "Cells' barriers scatter by a median 21% of their mean. A missed chain leaves a barrier too high, and a missed site too low. Searched twice as hard from another seed, 11 barriers under 2.8 eV moved by a mean of 7% (37% at worst). Higher ones are usually too high: 11 moved by a mean of 12% (39% at worst), mostly downwards. The RPA, at r²SCAN's structures, differed from 113 full shells' barriers by a mean of 4%, and VASP's r²SCAN from 14 barriers by 1%. In cells four times as large, 9 barriers at charge +1 moved by a mean of 1.4%, and 3 other saddles weren't found again. Real films have rarer and deeper traps, and other defects, than a few small cells do.", "film_alone": {"atoms_in_a_cell": {"Mg": 22, "O": 66, "Si": 22}, "density_g_per_cm3": 2.81, "r²SCAN_permittivity_at_Γ_as_a_median_of_three_cells": {"static": 7.14, "optical": 2.53}, "gap_at_Γ_eV": {"r²SCAN": 4.49, "r²SCAN+rVV10": 4.39, "PBEsol": 3.8, "HSE06": 5.57, "DD-PBE0": 7.84}}, "definitions": "A cell's barrier is the highest top on the lowest chain of hops found that takes the guest from its lowest site to a site at least 10 Å away, and counts from the lowest site. The search, in r²SCAN, pulled the guest from the low sites in many directions, ran elastic bands between some of them, converged the saddles that mattered, and relaxed to both sides of each. The other methods were run only at the first site and r²SCAN's one or two highest tops, so they can miss their own highest. It's that atom's own barrier, with no field and no other defect. The charge is the whole cell's, and the barrier has no correction for its images. The film's strain energy is that of its atoms as they stand, with the guest taken away, over the untouched film. Its lasting change compares the last site with the first, each emptied and relaxed. Two of the film's atoms count as bonded up to 0.33 Å over their covalent radii's sum, unless both are Si, Ge, B or P and they share two or more N, O or C neighbours. A bond is listed as broken or made only if their distance also changes by over 0.5 Å, and a metal's contacts with metals, Si or Ge aren't listed.", "this_charge's_mean_energy_over_the_stablest_at_mid-gap_eV": {"r²SCAN": 0.0, "HSE06": 0.24}, "mean_barrier_eV": {"r²SCAN": 2.02, "r²SCAN+rVV10": 2.03, "PBEsol": 1.83, "HSE06": 1.98, "DD-PBE0": 1.93}, "methods_spread_percent_of_r²SCAN's": 10, "methods_agree_on_the_cells'_order": true, "rates": {"about": "log₁₀ of the rate a second of such a move, from each method's mean barrier, with an assumed prefactor of 10¹³ a second, no field, and the film and the charge unchanged. An error of 0.2 eV is 1.5 powers of ten at 400 °C.", "100 °C": {"r²SCAN": -14.3, "r²SCAN+rVV10": -14.4, "PBEsol": -11.7, "HSE06": -13.7, "DD-PBE0": -13.1, "r²SCAN's_slowest_and_fastest_cells": [-19.4, -9.2]}, "400 °C": {"r²SCAN": -2.1, "r²SCAN+rVV10": -2.2, "PBEsol": -0.7, "HSE06": -1.8, "DD-PBE0": -1.4, "r²SCAN's_slowest_and_fastest_cells": [-4.9, 0.7]}}, "by_cell": {"cell 1": {"search": "177 pulls and 9 bands met 44 sites and 7 converged saddles, in 4,538 force calls, of which the last 3,743 gained little or nothing.", "barrier_eV": {"r²SCAN": 2.4, "r²SCAN+rVV10": 2.4, "PBEsol": 2.2, "HSE06": 2.35, "DD-PBE0": 2.3}, "r²SCAN": {"lowest_site": {"film's_bonds_changed": {"broken": {"Mg–O": 1}}, "neighbours_Å": "O 2.10, O 2.12, Mg 2.65, Mg 2.65", "guest's_Bader_charge_e": -0.17, "cell's_moment_μB": 0, "highest_filled_level": {"over_the_film's_valence_edge_eV": 1.54, "share_on_the_guest": 0.82}, "film's_strain_energy_eV": 0.6, "atoms_within_3.6_Å_of_the_guest_xyz": "O -1.55 -0.44 -1.34; O 1.84 0.55 0.90; Mg -1.13 2.36 0.39; Mg 0.33 -0.42 -2.59; Si 1.78 2.07 1.55; O 0.28 2.64 1.71; Mg 3.12 -0.38 -0.31; O 2.31 -0.53 -2.16; Si -2.52 0.79 -1.90; O -2.32 2.17 -1.10; O 0.78 -3.28 -0.56; O 1.00 -0.48 3.31"}, "highest_top": {"distance_from_the_lowest_site_Å": 9.7, "film's_bonds_changed_since_then": {"broken": {"Mg–O": 3}, "made": {"Mg–O": 3}}, "neighbours_Å": "O 2.14, O 2.27, Si 2.31, O 2.49, Mg 2.50", "guest's_Bader_charge_e": -0.14, "cell's_moment_μB": 0, "highest_filled_level": {"over_the_film's_valence_edge_eV": 1.96, "share_on_the_guest": 0.75}, "film's_strain_energy_eV": 1.85, "atoms_within_3.6_Å_of_the_guest_xyz": "O 0.96 1.62 1.03; O 0.65 -1.57 -1.51; Si 1.62 -1.63 -0.17; O -1.63 1.86 0.26; Mg -1.16 -0.78 -2.08; O -2.07 -1.67 -0.59; Si -0.30 2.64 0.76; O 2.65 -0.66 0.71; O 0.79 -2.71 0.82; Mg 1.90 0.54 2.40; Mg 3.04 1.18 -0.04; O -1.78 1.15 -2.64; O -3.11 -0.50 1.54; Si -3.41 -0.99 -0.01"}, "hops": [{"top_eV": 1.48, "neighbours_at_the_top_Å": "Mg 2.42, O 2.46, O 2.54, O 2.62, Si 2.77", "next_site_eV": 0.91, "neighbours_there_Å": "O 2.32, O 2.50, O 2.56, Mg 2.61", "guest_moves_Å": 4.6, "film's_largest_move_Å": 0.8, "lesser_sites_passed": 2}, {"top_eV": 1.34, "neighbours_at_the_top_Å": "O 2.17, Si 2.28, O 2.41, O 2.44", "next_site_eV": 0.91, "neighbours_there_Å": "O 2.12, O 2.16, Si 2.41", "guest_moves_Å": 2.8, "film's_largest_move_Å": 0.3, "lesser_sites_passed": 1}, {"top_eV": 2.4, "neighbours_at_the_top_Å": "O 2.14, O 2.27, Si 2.31, O 2.49, Mg 2.50", "next_site_eV": 2.11, "neighbours_there_Å": "O 2.06, O 2.11, Si 2.29, Mg 2.54, Mg 2.70", "guest_moves_Å": 4.8, "film's_largest_move_Å": 1.5, "lesser_sites_passed": 1}], "film's_bonds_changed_at_the_end": {"broken": {"Mg–O": 3}, "made": {"Mg–O": 3}}, "lasting_change_in_the_film_eV": 0.19}}, "cell 2": {"search": "195 pulls and 7 bands met 76 sites and 10 converged saddles, in 4,947 force calls, of which the last 3,756 gained little or nothing.", "barrier_eV": {"r²SCAN": 1.65, "r²SCAN+rVV10": 1.65, "PBEsol": 1.47, "HSE06": 1.61, "DD-PBE0": 1.57}, "r²SCAN": {"lowest_site": {"film's_bonds_changed": {"broken": {"Mg–O": 7}, "made": {"Mg–O": 6}}, "neighbours_Å": "O 2.10, O 2.19, Mg 3.13", "guest's_Bader_charge_e": -0.05, "cell's_moment_μB": 0, "highest_filled_level": {"over_the_film's_valence_edge_eV": 2.56, "share_on_the_guest": 0.81}, "film's_strain_energy_eV": -0.1, "atoms_within_3.6_Å_of_the_guest_xyz": "O 0.35 -0.62 1.97; O -0.25 1.07 -1.90; Si -0.07 2.61 -1.26; Mg 0.42 1.19 2.73; Si -0.48 -1.90 2.39; Mg -1.24 -2.87 0.02; O 1.40 2.78 -0.51; O -1.97 -1.91 1.70; O -0.44 -2.78 -1.78; O 2.22 1.69 1.86; O -1.93 -0.79 -2.65; O -1.38 3.05 -0.48; Si -1.50 0.76 -2.95; Si 2.66 2.10 0.38; O 3.38 0.98 -0.55; O -1.28 2.50 2.20; O 0.13 -3.22 1.56"}, "highest_top": {"distance_from_the_lowest_site_Å": 5.0, "film's_bonds_changed_since_then": {"broken": {"Mg–O": 2}, "made": {"Mg–O": 2}}, "neighbours_Å": "O 2.06, O 2.33, O 2.43, Si 2.52, Mg 2.77", "guest's_Bader_charge_e": -0.03, "cell's_moment_μB": 0, "highest_filled_level": {"over_the_film's_valence_edge_eV": 1.82, "share_on_the_guest": 0.82}, "film's_strain_energy_eV": 0.64, "atoms_within_3.6_Å_of_the_guest_xyz": "O 1.06 1.34 -1.15; O 0.02 -2.25 0.62; O -1.33 -0.39 2.00; Si -0.03 -1.41 2.08; O -1.16 -1.67 -1.74; Mg 2.57 -0.68 0.79; O 1.27 -0.51 2.55; Si 1.65 2.39 -0.04; Si 0.28 1.45 -2.62; Si -0.96 -2.79 -0.58; O -1.32 1.65 -2.30; O 0.59 2.93 1.07; O -2.41 2.23 0.19; O 0.25 -0.03 -3.32; O 2.85 1.56 0.75"}, "hops": [{"top_eV": 1.4, "neighbours_at_the_top_Å": "O 2.12, Si 2.35, O 2.50, O 2.57", "next_site_eV": 1.23, "neighbours_there_Å": "O 2.09, O 2.16, Si 2.45, Mg 2.91", "guest_moves_Å": 4.5, "film's_largest_move_Å": 0.6, "lesser_sites_passed": 4}, {"top_eV": 1.65, "neighbours_at_the_top_Å": "O 2.06, O 2.33, O 2.43, Si 2.52, Mg 2.77", "next_site_eV": 1.11, "neighbours_there_Å": "O 2.02, O 2.04, Mg 2.54", "guest_moves_Å": 1.8, "film's_largest_move_Å": 0.3}, {"top_eV": 1.3, "neighbours_at_the_top_Å": "O 2.10, O 2.12, Mg 2.52", "next_site_eV": 0.34, "neighbours_there_Å": "O 2.09, O 2.17, Mg 2.52", "guest_moves_Å": 3.0, "film's_largest_move_Å": 0.8, "lesser_sites_passed": 2}, {"top_eV": 0.64, "neighbours_at_the_top_Å": "O 2.25, Mg 2.54", "next_site_eV": 0.36, "neighbours_there_Å": "O 2.17, O 2.25, Mg 2.49", "guest_moves_Å": 1.6, "film's_largest_move_Å": 0.4}, {"top_eV": 0.55, "neighbours_at_the_top_Å": "O 2.25, Mg 2.58", "next_site_eV": 0.0, "neighbours_there_Å": "O 2.10, O 2.19, Mg 3.13", "guest_moves_Å": 2.4, "film's_largest_move_Å": 0.3, "lesser_sites_passed": 1}], "film's_bonds_changed_at_the_end": "none", "lasting_change_in_the_film_eV": 0.0}}}, "run_times": ["further relaxations at one charge, in r²SCAN at the searches' cutoff, in our DFT code, 2 runs (111 atoms): 62 to 66 s each on one H100.", "a stretch of the search for hops, in r²SCAN at the searches' cutoff, in our DFT code, 2 runs (111 atoms): 554 to 609 s each on one H100.", "bands that could complete a lower chain, in r²SCAN at the searches' cutoff, in our DFT code (111 atoms): 24 s on one H100.", "single points in r²SCAN, with the search for lower states, in our DFT code, 7 runs (110 to 111 atoms): 67 to 549 s each on 8 vCPUs (AMD EPYC 9755).", "single points in r²SCAN, then r²SCAN+rVV10, then PBEsol, with the search for lower states, in our DFT code, 4 runs (111 atoms): 191 to 403 s each on 8 vCPUs (AMD EPYC 9755).", "single points in HSE06, then DD-PBE0, with the search for lower states, in our DFT code, 4 runs (111 atoms): 33 to 54 s each on one H100.", "relaxations of the film with the guest taken out, in r²SCAN at the searches' cutoff, in our DFT code, 2 runs (110 atoms): 180 to 181 s each on 4 vCPUs (AMD EPYC 9755)."]}